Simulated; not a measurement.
{"formula": "CuSeO3", "space_group": "Pnma", "property": "phonon spectrum", "method": {"name": "harmonic phonons by finite displacements in r²SCAN", "program": "The DFT code for the forces and phonopy 4.13 for the interpolation, with our own scripts for the force constants and sums", "known_error": "In our tests of r²SCAN on magnetic insulators, mostly with a U, the highest optical frequency at Γ, without any longitudinal shift, was typically 1% from the measured one and at worst 35% (17 crystals), and the entropy, which lacks the spins' part, up to 22% too low (4)."}, "notes": ["The force constants are from frozen waves at 8 distinct wavevectors, on a superlattice that is at least 10 Å across.", "The LO–TO splitting is from Born charges and ε∞ found by perturbation theory with PBEsol+U, on the crystal as relaxed in PBEsol+U, with a U of 7 eV on Cu, so the longitudinal modes and the highest frequency are less sure than the rest.", "The optical frequencies at Γ are without the shift of the longitudinal modes.", "The sums over the modes are given whether or not the crystal survives to each temperature, and leave out anharmonicity, thermal expansion and the spins' part.", "An instability between the calculated wavevectors could be missed, as could a weak one to a uniform strain.", "The Debye temperature is that of a Debye spectrum with the same mean frequency, and can lie far from the usual one, which rests on the sound waves.", "The dispersion's lines are in the reciprocal axes of the conventional cell, and run from Γ up to the wave that doubles the primitive cell. A point with * is interpolated, which is least sure for the lowest branches, and can make a real mode imaginary. At ζ = 0 the longitudinal modes have their shift for that direction.", "Wavevectors q are in the reciprocal axes of the conventional cell.", "The remaining notes are on the crystal's structure and ground state.", "A real form can lie above another if it is made at high pressure or temperature. DFT can also misrank two forms, as r²SCAN puts rutile above anatase, and hcp Co above bcc.", "r²SCAN binds monovalent Cu in oxides too weakly against divalent Cu and the metal, by about 0.1 eV for each Cu atom in our test against measurement. So it makes Cu₂O unstable against CuO and Cu, though the real one is stable.", "r²SCAN can choose the wrong magnetic order, or give one to a crystal that really has none."], "caution": "The crystal's structure or ground state is in some doubt; see the notes after the results.", "values": {"has_imaginary_modes": false, "highest_frequency_cm-1": 832, "optical_frequencies_at_gamma_cm-1": [63, 96, 98, 105, 115, 136, 141, 144, 154, 157, 160, 162, 167, 179, 180, 191, 201, 209, 214, 215, 216, 224, 250, 253, 258, 267, 274, 322, 342, 347, 348, 372, 377, 377, 385, 398, 412, 424, 429, 455, 467, 483, 485, 487, 499, 591, 602, 609, 640, 697, 711, 736, 776, 782, 784, 802, 813], "highest_longitudinal_frequency_at_gamma_cm-1": 832, "frequencies_at_zone_boundary_cm-1": {"q = (1/2, 0, 0)": [55, 55, 85, 85, 96, 96, 123, 123, 127, 127, 149, 149, 154, 154, 155, 155, 185, 185, 197, 197, 206, 206, 221, 221, 229, 229, 249, 249, 289, 289, 327, 327, 340, 340, 363, 363, 371, 371, 426, 426, 430, 430, 464, 464, 468, 468, 517, 517, 596, 596, 627, 627, 718, 718, 744, 744, 791, 791, 817, 817], "q = (0, 0, 1/2)": [55, 55, 81, 81, 105, 105, 107, 107, 123, 123, 139, 139, 146, 146, 181, 181, 189, 189, 191, 191, 212, 212, 220, 220, 243, 243, 244, 244, 275, 275, 334, 334, 357, 357, 359, 359, 377, 377, 394, 394, 446, 446, 464, 464, 478, 478, 493, 493, 606, 606, 673, 673, 703, 703, 756, 756, 783, 783, 808, 808], "q = (0, 1/2, 0)": [70, 70, 70, 70, 89, 89, 104, 104, 119, 119, 143, 143, 154, 154, 166, 166, 188, 188, 190, 190, 216, 216, 223, 223, 237, 237, 256, 256, 291, 291, 321, 321, 348, 348, 362, 362, 396, 396, 408, 408, 438, 438, 458, 458, 485, 485, 489, 489, 601, 601, 615, 615, 729, 729, 776, 776, 797, 797, 800, 800], "q = (0, 1/2, 1/2)": [75, 75, 77, 77, 102, 102, 108, 108, 123, 123, 125, 125, 164, 164, 164, 164, 187, 187, 192, 192, 212, 212, 231, 231, 243, 243, 254, 254, 294, 294, 302, 302, 346, 346, 362, 362, 394, 394, 405, 405, 435, 435, 452, 452, 486, 486, 492, 492, 606, 606, 634, 634, 748, 748, 749, 749, 791, 791, 801, 801], "q = (1/2, 1/2, 0)": [81, 81, 81, 81, 102, 102, 102, 102, 133, 133, 133, 133, 171, 171, 171, 171, 182, 182, 182, 182, 209, 209, 209, 209, 244, 244, 244, 244, 304, 304, 304, 304, 354, 354, 354, 354, 398, 398, 398, 398, 450, 450, 450, 450, 496, 496, 496, 496, 611, 611, 611, 611, 730, 730, 730, 730, 805, 805, 805, 805], "q = (1/2, 1/2, 1/2)": [89, 89, 89, 89, 111, 111, 111, 111, 126, 126, 126, 126, 162, 162, 162, 162, 191, 191, 191, 191, 212, 212, 212, 212, 245, 245, 245, 245, 295, 295, 295, 295, 358, 358, 358, 358, 391, 391, 391, 391, 453, 453, 453, 453, 489, 489, 489, 489, 624, 624, 624, 624, 731, 731, 731, 731, 802, 802, 802, 802], "q = (1/2, 0, 1/2)": [92, 92, 100, 100, 109, 109, 115, 115, 125, 125, 126, 126, 142, 142, 161, 161, 185, 185, 188, 188, 202, 202, 221, 221, 253, 253, 261, 261, 278, 278, 320, 320, 332, 332, 349, 349, 380, 380, 430, 430, 442, 442, 455, 455, 459, 459, 509, 509, 619, 619, 638, 638, 730, 730, 733, 733, 789, 789, 812, 812]}, "dispersion_cm-1": {"(ζ, 0, 0)": {"ζ = 0": [0, 0, 0, 63, 96, 99, 105, 115, 136, 141, 144, 154, 157, 162, 162, 167, 179, 180, 191, 201, 209, 214, 215, 216, 224, 250, 253, 258, 267, 287, 322, 342, 347, 348, 372, 377, 381, 385, 398, 412, 424, 429, 455, 467, 483, 485, 499, 519, 591, 602, 614, 640, 697, 711, 736, 776, 782, 784, 813, 832], "ζ = 1/4*": [30, 45, 52, 83, 90, 100, 114, 118, 138, 138, 144, 149, 152, 156, 158, 159, 177, 187, 191, 204, 210, 212, 216, 218, 225, 240, 253, 253, 275, 292, 320, 338, 343, 350, 362, 370, 373, 377, 413, 424, 425, 433, 456, 463, 473, 480, 508, 519, 593, 600, 618, 636, 703, 721, 731, 767, 786, 788, 813, 827], "ζ = 1/2": [55, 55, 85, 85, 96, 96, 123, 123, 127, 127, 149, 149, 154, 154, 155, 155, 185, 185, 197, 197, 206, 206, 221, 221, 229, 229, 249, 249, 289, 289, 327, 327, 340, 340, 363, 363, 371, 371, 426, 426, 430, 430, 464, 464, 468, 468, 517, 517, 596, 596, 627, 627, 718, 718, 744, 744, 791, 791, 817, 817]}, "(0, ζ, 0)": {"ζ = 0": [0, 0, 0, 63, 96, 98, 105, 115, 138, 141, 144, 154, 157, 160, 162, 167, 179, 180, 191, 209, 214, 215, 216, 221, 224, 250, 253, 258, 267, 274, 322, 342, 347, 348, 372, 377, 377, 385, 412, 419, 424, 429, 455, 467, 483, 487, 499, 500, 591, 602, 609, 640, 711, 736, 776, 782, 784, 788, 802, 813], "ζ = 1/4*": [36, 37, 57, 71, 96, 99, 102, 106, 122, 129, 148, 154, 154, 157, 163, 168, 171, 188, 201, 205, 208, 216, 217, 219, 223, 251, 252, 267, 268, 286, 312, 344, 346, 349, 361, 369, 382, 399, 411, 412, 429, 436, 450, 468, 485, 486, 493, 496, 595, 605, 607, 630, 719, 734, 776, 779, 789, 792, 800, 810], "ζ = 1/2": [70, 70, 70, 70, 89, 89, 104, 104, 119, 119, 143, 143, 154, 154, 166, 166, 188, 188, 190, 190, 216, 216, 223, 223, 237, 237, 256, 256, 291, 291, 321, 321, 348, 348, 362, 362, 396, 396, 408, 408, 438, 438, 458, 458, 485, 485, 489, 489, 601, 601, 615, 615, 729, 729, 776, 776, 797, 797, 800, 800]}, "(0, 0, ζ)": {"ζ = 0": [0, 0, 0, 77, 96, 98, 105, 115, 136, 141, 144, 154, 157, 160, 163, 167, 179, 180, 191, 201, 209, 214, 215, 216, 250, 253, 258, 258, 267, 274, 322, 342, 347, 356, 372, 377, 379, 385, 398, 412, 424, 429, 455, 467, 485, 487, 495, 499, 591, 609, 640, 697, 698, 711, 736, 776, 782, 784, 802, 814], "ζ = 1/4*": [32, 47, 61, 74, 93, 104, 106, 108, 128, 140, 141, 142, 153, 156, 170, 176, 178, 185, 192, 198, 209, 210, 214, 229, 243, 250, 253, 254, 259, 280, 325, 341, 350, 356, 368, 374, 375, 378, 397, 400, 436, 442, 453, 470, 479, 485, 494, 496, 597, 609, 651, 691, 699, 709, 742, 770, 782, 783, 804, 812], "ζ = 1/2": [55, 55, 81, 81, 105, 105, 107, 107, 123, 123, 139, 139, 146, 146, 181, 181, 189, 189, 191, 191, 212, 212, 220, 220, 243, 243, 244, 244, 275, 275, 334, 334, 357, 357, 359, 359, 377, 377, 394, 394, 446, 446, 464, 464, 478, 478, 493, 493, 606, 606, 673, 673, 703, 703, 756, 756, 783, 783, 808, 808]}}, "density_of_states": {"bin_width_cm-1": 50, "percent_of_modes": [1, 8, 12, 12, 12, 6, 6, 8, 7, 8, 2, 1, 6, 0, 5, 5, 4]}, "mean_frequency_cm-1": 351, "mean_frequency_by_element_cm-1": {"Cu": 188, "Se": 258, "O": 437}, "debye_temperature_of_the_mean_frequency_K": 674, "widest_gap_cm-1": 72, "branch_groups": [{"branches": 48, "range_cm-1": [0, 519], "kinetic_energy_percent": {"O": 53, "Cu": 25, "Se": 22}}, {"branches": 12, "range_cm-1": [591, 832], "kinetic_energy_percent": {"O": 86, "Se": 13}}], "zero_point_energy_meV_per_atom": 65.3, "vibrational_free_energy_meV_per_atom": {"50 K": 65, "100 K": 63, "200 K": 53, "298 K": 35, "600 K": -55, "1000 K": -231}, "vibrational_entropy_J_per_K_mol_atoms": {"50 K": 1.5, "100 K": 5.5, "200 K": 13.9, "298 K": 20.8, "600 K": 35.8, "1000 K": 47.9}, "isochoric_heat_capacity_J_per_K_mol_atoms": {"50 K": 3.4, "100 K": 8.7, "200 K": 15.5, "298 K": 19.2, "600 K": 23.1, "1000 K": 24.2}, "isochoric_specific_heat_at_298_K_J_per_g_K": 0.503, "mean_on_site_force_constant_N_per_m": {"Cu": 180, "Se": 497, "O": 222}, "rms_displacement_along_one_axis_at_298_K_Å": {"Cu": 0.089, "Se": 0.076, "O": 0.094}, "rms_displacement_along_one_axis_at_0_K_Å": {"Cu": 0.044, "Se": 0.037, "O": 0.058}, "rms_displacement_by_axis_at_298_K_Å": {"Cu": {"a": 0.088, "b": 0.081, "c": 0.098}, "Se": {"a": 0.076, "b": 0.074, "c": 0.079}, "O": {"a": 0.095, "b": 0.087, "c": 0.101}}}, "measured": ["Measured on CuSeO3 (orthorhombic, Pbca): heat capacity 97.8 J/(mol K), or 19.6 J/(K·mol of atoms) (298 K).", "Measured on CuSeO3 (orthorhombic, Pbca): heat capacity 97.8 J/(mol K) (298 K).", "Measured on CuSeO3 (orthorhombic, Pbca): standard entropy 103.5 J/(mol K) (298 K).", "Measured on CuSeO3 (orthorhombic, Pbca): standard entropy 103.5 J/(mol K), or 20.7 J/(K·mol of atoms) (298 K)."], "structure": {"cell": {"a": 6.073, "b": 7.24, "c": 5.356}, "sites": [["Cu", "4a", 0, 0, 0], ["Se", "4c", 0.0453, 0.25, 0.4937], ["O", "4c", 0.068, 0.25, 0.1664], ["O", "8d", 0.2056, 0.0685, 0.5846]], "relaxed_in": "r²SCAN", "starting_structure": "a calculated one from the Materials Project"}, "ground_state": {"method": "r²SCAN", "program": "dft", "energy_above_hull_meV_per_atom": 16, "magnetic_order": "ferromagnetic"}, "notes_on_the_results": {"notes": ["The zone's boundary is listed only where a wave doubles the cell. The softest mode there has 39% of its kinetic energy on Se, 35% on Cu and 26% on O, and moves the atoms mostly along c.", "The forces are those of its calculated ferromagnetic order at 0 K.", "The remaining notes are on the crystal's structure and ground state.", "The crystal lies 16 meV per atom above another structure of this formula, one from the Materials Project in space group Pbca.", "Without a U, the gap in r²SCAN of a compound with moments on an open d shell can be several times too narrow."]}, "run_times": {"this_property": ["r²SCAN single point, 81 runs (spin-polarised): from 18 s (20 atoms, 128 k-points) to 3.0 min (40 atoms, 64 k-points) on 16 vCPUs, summing to 1.9 h.", "PBEsol+U single point, 5 runs (20 atoms, spin-polarised): from 11 s (24 k-points, light settings) to 40 s (180 k-points) on 4 vCPUs (AMD EPYC), summing to 95 s.", "PBEsol+U search for the lowest filling of the orbitals, 2 runs (20 atoms, spin-polarised, light settings): 11 s (18 k-points) and 87 s (12 k-points) on 4 vCPUs (AMD EPYC).", "PBEsol+U relaxation (20 atoms, 48 k-points, spin-polarised, 7 steps): 17 s on 16 vCPUs (AMD EPYC).", "PBEsol+U single point with band energies, 3 runs (20 atoms, 180 k-points, spin-polarised): from 14 s (bands at 15 k-points) to 22 s (bands at 73 k-points) on 16 vCPUs (AMD EPYC), summing to 54 s.", "PBEsol+U DFPT permittivity and Born charges with their ground state (20 atoms, 72 k-points, 288-point k-mesh for the field's response in a reduced basis, spin-polarised): 4.9 min on 16 vCPUs (AMD EPYC).", "phonopy, phonon spectrum and thermal properties from given force constants (20 atoms): 9 s on 4 vCPUs (Intel Xeon).", "phonopy, phonon density of states from given force constants (20 atoms): 3 s on 4 vCPUs (Intel Xeon).", "phonopy, phonon dispersion from given force constants (20 atoms): 2 s on 4 vCPUs (Intel Xeon).", "Together these used 32 vCPU-hours."]}}